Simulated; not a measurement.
{"formula": "Sr2Cu4AuSb3", "space_group": "P-4m2", "property": "plasma frequency and Fermi velocity", "method": {"name": "r²SCAN", "program": "The DFT code and BoltzTraP2 26.3.1", "known_error": "In our tests on 28 metals, its plasma frequencies missed the measured ones by 13% in the median and were mostly too high, most of all in the magnets Fe and FeSn, at 1.7 and 2.6 times the measured."}, "notes": ["BoltzTraP2 interpolated the bands from 654 irreducible k-points. The sums over the Fermi surface are at 300 K, without spin–orbit coupling. The plasma frequency is Drude's, unscreened. All electrons are taken to have one mean free path λ, which isn't calculated. Correlations that make electrons heavier are left out."], "values": {"plasma_frequency_eV": 3.77, "rms_fermi_velocity_1e5_m_per_s": 6.8, "resistivity_times_mean_free_path_1e-16_ohm_m2": 26.0, "lowest_plasma_frequency_eV": 2.12, "highest_plasma_frequency_eV": 4.37, "resistivity_times_mean_free_path_along_best_axis_1e-16_ohm_m2": 20.2, "resistivity_times_mean_free_path_along_worst_axis_1e-16_ohm_m2": 60.1}, "structure": {"cell": {"a": 4.508, "c": 10.603}, "sites": [["Sr", "2g", 0, 0.5, 0.2487], ["Cu", "1a", 0, 0, 0], ["Cu", "1b", 0.5, 0.5, 0], ["Cu", "2g", 0, 0.5, 0.6255], ["Au", "1c", 0.5, 0.5, 0.5], ["Sb", "1d", 0, 0, 0.5], ["Sb", "2g", 0, 0.5, 0.867]], "relaxed_in": "r²SCAN", "starting_structure": "a calculated one from the Alexandria database"}, "ground_state": {"method": "r²SCAN", "program": "dft", "energy_above_hull_meV_per_atom": 49, "magnetic_order": "none"}, "notes_on_the_results": {"notes": ["The plasma frequency is 4.37 eV in the ab plane and 2.12 along c, with a root mean square of 3.77. On their own k-mesh, these sums have 0.25 states per eV and atom at the Fermi level.", "The resistivity times λ is 20.2 × 10⁻¹⁶ Ω m² in the ab plane and 60.1 along c, with a harmonic mean of 26.0."]}, "run_times": {"this_property": ["r²SCAN single point with band energies (10 atoms, 196 k-points, bands at 42 k-points): 28 s on 4 vCPUs (AMD EPYC).", "r²SCAN single point with band energies, 6 runs (10 atoms, 196 k-points): from 15 s (bands at 105 k-points) to 45 s (bands at 320 k-points) on 16 vCPUs (AMD EPYC), summing to 3.1 min.", "BoltzTraP2, band interpolation and Boltzmann transport, 4 runs (10 atoms, 5 bands): from 7 s (42 irreducible k-points) to 11 s (654 irreducible k-points) on 4 vCPUs, summing to 32 s.", "Together these used 54 vCPU-minutes."]}}